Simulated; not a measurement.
{"formula": "LaBiSe3", "space_group": "P2_1/m", "property": "orbital make-up of the electronic states", "method": {"name": "r²SCAN+rVV10, with Löwdin's projections of the states", "program": "our DFT code", "known_error": "In our tests on 61 crystals, our DFT code and VASP agreed within 0.05 eV on a centre and 1 point on a share nine times in ten, but another choice of orbitals often changes a share by 10 to 60% of itself, and typically moves a centre by 0.1 eV, or by 0.3 for an early metal's d and 0.7 for a metal's p."}, "notes": ["Our DFT code projects the states on free atoms' orbitals, made orthogonal by Löwdin's method, and our own script averages over energy, so counts and shares are approximate.", "A shell's centre is the mean energy of the middle 80% of its filled states, over all its element's atoms, and its marks are the means around their 10% and 90% points. Its count includes its share of the bonds, so a formally empty shell has one too.", "Energies are from the valence-band top, and states are counted down to −12 eV, or −17 for La 5d, Bi 6s, Bi 6p and Se 4p. A shell may have gaps between its marks, so its centre is a mean and needn't be a level. Weight in a distant band can pull a mark far out, and the centre too.", "The shares of the highest filled and the lowest empty state are means over any states that are degenerate with them. Those within 0.3 eV can differ, since a flatter band nearby can outweigh that state.", "The rest of the states lies in shells that aren't named, such as most elements' outer s, or in no orbital, as between the atoms. Most metals' empty p shells aren't projected on, so their neighbours' counts and shares take in part of that weight.", "The d shell of La is wide enough to take in part of the neighbours' states, so its weight in the filled states can be too high.", "The f shell of La is empty in the free atom, so its count is mixed in from other states, and its weight in the filled states depends much on the projection.", "r²SCAN puts the empty f levels of La too low, so their share of the lowest empty states can be too high.", "These states are calculated without spin–orbit coupling, which would split Bi 6p and Se 4p, and could mix or swap the make-up of the band edges.", "The remaining notes are on the crystal's structure and ground state.", "Without spin–orbit coupling, the gap in r²SCAN+rVV10 of a compound of Pb, Bi or Po can be far wider than the real one, as it is in PbTe and Bi₂Te₃.", "With spin–orbit coupling a gap in r²SCAN+rVV10 is usually too narrow, so it needn't be nearer the real one than the gap without."], "values": {"filled_shells": {"La 5d": {"electrons_per_atom": 1.8, "centre_eV": null, "lower_mark_eV": null, "upper_mark_eV": -0.9}, "La 4f": {"electrons_per_atom": 0.2, "centre_eV": -1.42, "lower_mark_eV": -3.4, "upper_mark_eV": -0.5}, "Bi 6s": {"electrons_per_atom": 2.0, "centre_eV": -10.38, "lower_mark_eV": -13.5, "upper_mark_eV": -3.7}, "Bi 6p": {"electrons_per_atom": 2.3, "centre_eV": null, "lower_mark_eV": null, "upper_mark_eV": -1.9}, "Se 4p": {"electrons_per_atom": 4.6, "centre_eV": -2.17, "lower_mark_eV": -4.4, "upper_mark_eV": -0.7}}, "shares_within_0.3_eV_of_the_valence_band_top_percent": {"Se 4p": 84, "La 5d": 4, "Bi 6s": 4, "Bi 6p": 3, "La 4f": 2, "the rest": 3}, "shares_within_0.3_eV_of_the_conduction_band_bottom_percent": {"Bi 6p": 41, "La 5d": 29, "Se 4p": 14, "La 4f": 4, "the rest": 13}, "shares_of_the_highest_filled_state_percent": {"Se 4p": 88, "Bi 6p": 3, "Bi 6s": 2, "La 5d": 2, "La 4f": 2, "the rest": 3}, "shares_of_the_lowest_empty_state_percent": {"Bi 6p": 58, "La 5d": 13, "Se 4p": 10, "La 4f": 1, "the rest": 18}}, "structure": {"cell": {"a": 8.231, "b": 4.204, "c": 8.463, "beta": 93.28}, "sites": [["La", "2e", 0.1234, 0.25, 0.2831], ["Bi", "2e", 0.6529, 0.25, 0.1642], ["Se", "2e", 0.1173, 0.25, 0.899], ["Se", "2e", 0.611, 0.25, 0.821], ["Se", "2e", 0.8148, 0.25, 0.4718]], "relaxed_in": "r²SCAN+rVV10", "starting_structure": "a calculated one from the Alexandria database"}, "ground_state": {"method": "r²SCAN+rVV10", "program": "our DFT code", "energy_above_hull_meV_per_atom": 43, "magnetic_order": "none"}, "notes_on_the_results": {"notes": ["Part of La 5d lies far down, among the s bands, which pull its lower mark down to −11.6 eV, and can pull its centre too, which comes out at −3.17 eV, so neither is given as a value.", "Part of Bi 6p lies far down, among the s bands, which pull its lower mark down to −10.9 eV, and can pull its centre too, which comes out at −4.13 eV, so neither is given as a value.", "The remaining notes are on the crystal's structure and ground state.", "Another structure of this formula, one from Alexandria in space group Pnma, lies 22 meV per atom below the crystal."]}, "run_times": {"this_property": ["Our DFT code, r²SCAN+rVV10 single point with density of states (10 atoms, 54 k-points, 637-point k-mesh for the density of states): 29 s on 16 vCPUs (AMD EPYC)."]}}